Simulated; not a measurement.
{"formula": "SmIr2Si2", "space_group": "P4/nmm", "property": "optical response and colour of a metal", "method": {"name": "r²SCAN", "program": "our DFT code", "known_error": "In our tests on 21 metals, its reflectance near 633 nm missed the measured one by 4 percentage points in the median, but by 19 to 28 in copper, TiN and AuAl₂, and in an earlier test by 38 in VN."}, "notes": ["The spectrum is that of independent particles, without local fields or spin–orbit coupling. The free electrons' damping isn't calculated, but taken as 0.1 eV. The transitions between bands are smeared by 0.1 eV, and their lifetimes, which would smooth peaks and dips, are left out.", "A reflectance is a flat surface's at normal incidence, and the colour is that of its mirror reflection in daylight. They and ε are means over polarisations. The film is free-standing and has that mean ε, and the sunlight is AM1.5G. The sphere is far smaller than the wavelength, and a value for a range is a mean over photon energy.", "The 4f electrons of Sm are held in the core, so every transition from or to them is missing.", "The lowest plasmon is taken as the first energy at which ε₁ rises through zero with an ε₂ under 2, or under 5 if that zero is sharp. The strongest peak of energy loss can lie far higher. Over 8 eV ε₁ often grazes zero, so the plasmon can be many eV wide, and another zero could have counted. Its energy hasn't been tested against measurement.", "The remaining notes are on the crystal's structure and ground state.", "A real form can lie above another if it is made at high pressure or temperature. DFT can also misrank two forms, as r²SCAN puts rutile above anatase, and hcp Co above bcc.", "Sm is calculated as trivalent, with its 4f electrons held in the core, so their moment and levels are left out. Its PAW file is pslibrary's, regenerated with an added f projector that was set by agreement with VASP.", "The ground state's values with spin–orbit coupling are our DFT code's without it, plus the changes that VASP finds in r²SCAN, since our DFT code can't add it with our PAW files that hold 4f electrons in the core."], "caution": "The crystal's structure or ground state is in some doubt; see the notes after the results.", "values": {"unscreened_plasma_energy_of_free_electrons_eV": 4.18, "least_unscreened_plasma_energy_over_polarisations_eV": 2.38, "polarisation_of_plasmon_and_onset": "across c", "lowest_plasmon_eV": 18.89, "interband_onset_eV": null, "reflectance_percent": {"450 nm": 43, "550 nm": 49, "633 nm": 53, "650 nm": 54}, "permittivity_at_633_nm": {"ε1": -1.7, "ε2": 16}, "interband_ε2": {"0.5 eV": 40, "0.75 eV": 32, "1 eV": 36, "1.25 eV": 27, "1.5 eV": 18, "2 eV": 15, "3 eV": 11, "5 eV": 9.1}, "plasmonic_quality_−ε1/ε2_at_633_nm": 0.11, "colour_CIELAB": {"L*": 76, "a*": -1, "b*": 6, "C*": 6}, "sunlight_absorbed_by_an_opaque_piece_percent": 45, "daylight_through_a_10_nm_film_percent": 29, "width_of_hyperbolic_range_eV": 0.0, "absorption_of_a_small_sphere_in_water_um2_per_um3": {"400 to 700 nm": 17, "700 to 1350 nm": 6.4}, "mean_interband_ε2_from_800_to_2500_nm": 30}, "structure": {"origin_choice": 2, "cell": {"a": 4.145, "c": 9.829}, "sites": [["Sm", "2c", 0.25, 0.25, 0.255], ["Ir", "2a", 0.75, 0.25, 0], ["Ir", "2c", 0.25, 0.25, 0.6274], ["Si", "2b", 0.75, 0.25, 0.5], ["Si", "2c", 0.25, 0.25, 0.8704]], "relaxed_in": "r²SCAN", "starting_structure": "a calculated one from the Materials Project"}, "ground_state": {"method": "r²SCAN", "program": "our DFT code", "energy_above_hull_meV_per_atom": 27, "magnetic_order_without_4f_moments": "none"}, "notes_on_the_results": {"notes": ["The free electrons' plasma energy is 4.18 eV (4.8 across c and 2.4 along c). The plasmon is given for light polarised across c, where the crystal conducts best. That polarisation's ε₁ first rises through zero at 1.43 eV, but with an ε₂ of 15 that is too damped to count as a plasmon. The lowest zero that is sharp, or has little loss, is the plasmon at 18.89 eV.", "Up to 8 eV, the mean ε₂ of the transitions between bands has a local peak of 10 at 4.6 eV. For light polarised across c, the ε₂ of the transitions between bands is already over 1 at 0.3 eV, the lowest energy that is looked at, so no onset is given. A clear window, in which it stays under 1 just above the plasmon, is looked for only where the plasmon lies under 5 eV.", "At 633 nm, by axis, ε is 2.4 + 16i across c and −10 + 17i along c. Depending on the polarisation, it reflects 47% across c and 65% along c, a contrast of 18 points.", "Between 0.5 and 5 eV, a small sphere of it in water absorbs with its most prominent peak at 3.68 eV, where its cross-section for each volume is 36 μm² per μm³ and ε is 0.61 + 7.9i for the polarisation that absorbs most. The sphere's plasmon needs ε₁ near −3.5 and a small ε₂.", "From 1.70 eV to 2.45 eV, ε₁ is negative for one polarisation and positive for another, and that is the widest of several such stretches. But to count as hyperbolic it has to be larger in size than ε₂ in both, and no such range is 0.05 eV wide. Within that stretch it comes nearest at 2.16 eV, where ε is 5.5 + 16i across c and −4.7 + 13i along c.", "The remaining notes are on the crystal's structure and ground state.", "The crystal lies 27 meV per atom above another structure of this formula, one from the Materials Project in space group I4/mmm."]}, "run_times": {"this_property": ["Our DFT code, r²SCAN single point with independent-particle optics (10 atoms, 384 k-points, 192-point k-mesh for the optics, 137 bands, k·p interpolation between the k-points): 67 s on 4 vCPUs (AMD EPYC)."]}}